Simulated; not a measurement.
{"series": "The ions of Zr(MeCp)ₙ(OMe), in the gas", "what_changes": "the number of MeCp ligands, n", "about": "These values are gathered from the members' own records, and the series may have further members that aren't given here. A pair of members is compared in the methods that have both. The methods disagree on it if two put it in opposite orders, each by more than any stated margin, and it's otherwise too close to tell if one is within that margin. Signs are counted likewise. A percentage is null where the mean size is within the margin. Agreement between methods doesn't show that they're right.", "quantities": [{"quantity": "the vertical ionisation energy, in eV", "methods_and_checks": ["Single points in PySCF, in a triple-zeta basis with diffuse functions (quadruple zeta for CCSD(T)), on ωB97X-D3(BJ) structures, with a shared spin–orbit shift and, unless the value is vertical, zero-point energy. A member may never have been made. The check that follows covers only the members that are marked as within it. On 24 measured vertical ionisation energies of transition metals' compounds (d⁰ and d¹⁰ halides and oxides, metallocenes and two carbonyls), ωB97M-V is off by a mean of 0.22 eV (2.3%), which passes the limit of 5% that was set beforehand, as do its trends."], "members": [{"member": "Zr(OMe)", "note": "In the reference determinant of B2GP-PLYP-D3(BJ), Zr(OMe) is a mixture of spins (⟨S²⟩ is 0.95, against 0.75 for a pure doublet), which makes B2GP-PLYP-D3(BJ) less sure.", "ωB97M-V": 6.05, "PBE0-D3(BJ)": 5.81, "r²SCAN-D4": 5.78, "B2GP-PLYP-D3(BJ)": 5.94, "CCSD(T)": 6.17}, {"member": "Zr(MeCp)(OMe)", "ωB97M-V": 5.51, "PBE0-D3(BJ)": 5.65, "r²SCAN-D4": 5.77, "B2GP-PLYP-D3(BJ)": 5.63, "CCSD(T)": 5.73}, {"member": "Zr(MeCp)2(OMe)", "ωB97M-V": 5.48, "PBE0-D3(BJ)": 5.47, "r²SCAN-D4": 5.51, "B2GP-PLYP-D3(BJ)": 5.4}], "agreement": {"margin": 0.05, "all methods": {"on_each_member's_sign": {"agree": 3, "disagree": 0}, "on_each_pair's_order": {"agree": 1, "disagree": 0, "too_close_to_tell": 2}}, "PBE0-D3(BJ) against ωB97M-V": {"on_each_member's_sign": {"agree": 3, "disagree": 0}, "on_each_pair's_order": {"agree": 2, "disagree": 0, "too_close_to_tell": 1}, "mean_difference": -0.0367, "mean_absolute_difference_as_percent_of_the_mean_size": 2.3, "mean_absolute_difference_in_changes_between_members_as_percent_of_their_mean_size": 66.7}, "r²SCAN-D4 against ωB97M-V": {"on_each_member's_sign": {"agree": 3, "disagree": 0}, "on_each_pair's_order": {"agree": 1, "disagree": 0, "too_close_to_tell": 2}, "mean_difference": 0.00667, "mean_absolute_difference_as_percent_of_the_mean_size": 3.3, "mean_absolute_difference_in_changes_between_members_as_percent_of_their_mean_size": 93.0}, "B2GP-PLYP-D3(BJ) against ωB97M-V": {"on_each_member's_sign": {"agree": 3, "disagree": 0}, "on_each_pair's_order": {"agree": 2, "disagree": 0, "too_close_to_tell": 1}, "mean_difference": -0.0233, "mean_absolute_difference_as_percent_of_the_mean_size": 1.8, "mean_absolute_difference_in_changes_between_members_as_percent_of_their_mean_size": 40.4}, "CCSD(T) against ωB97M-V": {"on_each_member's_sign": {"agree": 2, "disagree": 0}, "on_each_pair's_order": {"agree": 1, "disagree": 0}, "mean_difference": 0.17, "mean_absolute_difference_as_percent_of_the_mean_size": 2.9, "mean_absolute_difference_in_changes_between_members_as_percent_of_their_mean_size": 18.5}}}, {"quantity": "the adiabatic ionisation energy, in eV", "methods_and_checks": ["Single points in PySCF, in a triple-zeta basis with diffuse functions (quadruple zeta for CCSD(T)), on ωB97X-D3(BJ) structures, with a shared spin–orbit shift and, unless the value is vertical, zero-point energy. A member may never have been made. Each ion has the lowest form that any start reached. Other isomers weren't searched for, and may lie lower. The check that follows covers only the members that are marked as within it. On 23 measured adiabatic ionisation energies of transition metals' compounds (small oxides, carbonyls, Cp compounds and three monofluorides), ωB97M-V is off by a mean of 0.22 eV (2.9%), which passes the limit of 5% that was set beforehand, as do its trends."], "members": [{"member": "Zr(OMe)", "note": "In the reference determinant of B2GP-PLYP-D3(BJ), Zr(OMe) is a mixture of spins (⟨S²⟩ is 0.95, against 0.75 for a pure doublet), which makes B2GP-PLYP-D3(BJ) less sure.", "ωB97M-V": 6.01, "PBE0-D3(BJ)": 5.77, "r²SCAN-D4": 5.75, "B2GP-PLYP-D3(BJ)": 5.9, "CCSD(T)": 6.13}, {"member": "Zr(MeCp)(OMe)", "ωB97M-V": 5.47, "PBE0-D3(BJ)": 5.59, "r²SCAN-D4": 5.71, "B2GP-PLYP-D3(BJ)": 5.59, "CCSD(T)": 5.68}, {"member": "Zr(MeCp)2(OMe)", "ωB97M-V": 5.41, "PBE0-D3(BJ)": 5.41, "r²SCAN-D4": 5.47, "B2GP-PLYP-D3(BJ)": 5.34}], "agreement": {"margin": 0.05, "all methods": {"on_each_member's_sign": {"agree": 3, "disagree": 0}, "on_each_pair's_order": {"agree": 2, "disagree": 0, "too_close_to_tell": 1}}, "PBE0-D3(BJ) against ωB97M-V": {"on_each_member's_sign": {"agree": 3, "disagree": 0}, "on_each_pair's_order": {"agree": 3, "disagree": 0}, "mean_difference": -0.04, "mean_absolute_difference_as_percent_of_the_mean_size": 2.1, "mean_absolute_difference_in_changes_between_members_as_percent_of_their_mean_size": 60.0}, "r²SCAN-D4 against ωB97M-V": {"on_each_member's_sign": {"agree": 3, "disagree": 0}, "on_each_pair's_order": {"agree": 2, "disagree": 0, "too_close_to_tell": 1}, "mean_difference": 0.0133, "mean_absolute_difference_as_percent_of_the_mean_size": 3.3, "mean_absolute_difference_in_changes_between_members_as_percent_of_their_mean_size": 83.3}, "B2GP-PLYP-D3(BJ) against ωB97M-V": {"on_each_member's_sign": {"agree": 3, "disagree": 0}, "on_each_pair's_order": {"agree": 3, "disagree": 0}, "mean_difference": -0.02, "mean_absolute_difference_as_percent_of_the_mean_size": 1.8, "mean_absolute_difference_in_changes_between_members_as_percent_of_their_mean_size": 38.3}, "CCSD(T) against ωB97M-V": {"on_each_member's_sign": {"agree": 2, "disagree": 0}, "on_each_pair's_order": {"agree": 1, "disagree": 0}, "mean_difference": 0.165, "mean_absolute_difference_as_percent_of_the_mean_size": 2.9, "mean_absolute_difference_in_changes_between_members_as_percent_of_their_mean_size": 16.7}}}, {"quantity": "the adiabatic electron affinity, in eV", "methods_and_checks": ["Single points in PySCF, in a triple-zeta basis with diffuse functions (quadruple zeta for CCSD(T)), on ωB97X-D3(BJ) structures, with a shared spin–orbit shift and, unless the value is vertical, zero-point energy. A member may never have been made. Each ion has the lowest form that any start reached. Other isomers weren't searched for, and may lie lower. The check that follows covers only the members that are marked as within it. On 36 measured adiabatic electron affinities of transition metals' compounds (mostly oxides and carbonyls, with only two halides), ωB97M-V is off by a mean of 0.20 eV (9.8%), which passes the limit of 12% that was set beforehand, as do its trends."], "members": [{"member": "Zr(OMe)", "note": "In the reference determinant of B2GP-PLYP-D3(BJ), Zr(OMe) is a mixture of spins (⟨S²⟩ is 0.95, against 0.75 for a pure doublet), which makes B2GP-PLYP-D3(BJ) less sure. In the reference determinant of B2GP-PLYP-D3(BJ), Zr(OMe)⁻ is a mixture of spins (⟨S²⟩ is 2.29, against 2.00 for a pure triplet), which makes B2GP-PLYP-D3(BJ) less sure.", "ωB97M-V": 0.33, "PBE0-D3(BJ)": 0.53, "r²SCAN-D4": 0.51, "B2GP-PLYP-D3(BJ)": 0.22, "CCSD(T)": 0.33}, {"member": "Zr(MeCp)(OMe)", "note": "The methods disagree on the spin of Zr(MeCp)(OMe)⁻: the quartet is lower in PBE0-D3(BJ), by up to 0.03 eV. The relaxed Zr(MeCp)(OMe)⁻ is taken as the doublet in every method. In the reference determinant of CCSD(T), Zr(MeCp)(OMe)⁻ is a mixture of spins (⟨S²⟩ is 0.92, against 0.75 for a pure doublet), which makes CCSD(T) and B2GP-PLYP-D3(BJ) less sure.", "ωB97M-V": 0.42, "PBE0-D3(BJ)": 0.29, "r²SCAN-D4": 0.35, "B2GP-PLYP-D3(BJ)": 0.22, "CCSD(T)": 0.48}, {"member": "Zr(MeCp)2(OMe)", "note": "Zr(MeCp)2(OMe)⁻ holds its electron so weakly that more diffuse functions might bind it markedly more.", "ωB97M-V": 0.08, "PBE0-D3(BJ)": 0.06, "r²SCAN-D4": 0.12, "B2GP-PLYP-D3(BJ)": 0.17}], "agreement": {"margin": 0.05, "all methods": {"on_each_member's_sign": {"agree": 3, "disagree": 0}, "on_each_pair's_order": {"agree": 0, "disagree": 1, "too_close_to_tell": 2}}, "PBE0-D3(BJ) against ωB97M-V": {"on_each_member's_sign": {"agree": 3, "disagree": 0}, "on_each_pair's_order": {"agree": 2, "disagree": 1}, "mean_difference": 0.0167, "mean_absolute_difference_as_percent_of_the_mean_size": 42.2, "mean_absolute_difference_in_changes_between_members_as_percent_of_their_mean_size": 97.1}, "r²SCAN-D4 against ωB97M-V": {"on_each_member's_sign": {"agree": 3, "disagree": 0}, "on_each_pair's_order": {"agree": 2, "disagree": 1}, "mean_difference": 0.05, "mean_absolute_difference_as_percent_of_the_mean_size": 34.9, "mean_absolute_difference_in_changes_between_members_as_percent_of_their_mean_size": 73.5}, "B2GP-PLYP-D3(BJ) against ωB97M-V": {"on_each_member's_sign": {"agree": 3, "disagree": 0}, "on_each_pair's_order": {"agree": 0, "disagree": 0, "too_close_to_tell": 3}, "mean_difference": -0.0733, "mean_absolute_difference_as_percent_of_the_mean_size": 48.2, "mean_absolute_difference_in_changes_between_members_as_percent_of_their_mean_size": 85.3}, "CCSD(T) against ωB97M-V": {"on_each_member's_sign": {"agree": 2, "disagree": 0}, "on_each_pair's_order": {"agree": 1, "disagree": 0}, "mean_difference": 0.03, "mean_absolute_difference_as_percent_of_the_mean_size": 8.0, "mean_absolute_difference_in_changes_between_members_as_percent_of_their_mean_size": 66.7}}}, {"quantity": "the peak of the total cross section for ionisation by electrons, in Å²", "methods_and_checks": ["The binary-encounter-Bethe (BEB) model, on PySCF's Hartree–Fock orbitals with its threshold moved to DFT's ionisation energy, or on G₀W₀'s levels from ωB97X-D3(BJ). Both have core potentials beyond Ne. On 1 measured peak cross section of a transition metal's compound, BEB on Hartree–Fock's levels is off by 0.30 Å² (2.0%), but that is too few to judge."], "members": [{"member": "Zr(OMe)", "note": "In the reference determinant of B2GP-PLYP-D3(BJ), Zr(OMe) is a mixture of spins (⟨S²⟩ is 0.95, against 0.75 for a pure doublet), which makes B2GP-PLYP-D3(BJ) less sure.", "BEB on Hartree–Fock's levels": 10.3, "BEB on G₀W₀'s levels": 12.0}, {"member": "Zr(MeCp)(OMe)", "BEB on Hartree–Fock's levels": 23.2, "BEB on G₀W₀'s levels": 26.6}, {"member": "Zr(MeCp)2(OMe)", "BEB on Hartree–Fock's levels": 36.0, "BEB on G₀W₀'s levels": 41.5}], "agreement": {"BEB on G₀W₀'s levels against BEB on Hartree–Fock's levels": {"on_each_member's_sign": {"agree": 3, "disagree": 0}, "on_each_pair's_order": {"agree": 3, "disagree": 0}, "mean_difference": 3.53, "mean_absolute_difference_as_percent_of_the_mean_size": 15.3, "mean_absolute_difference_in_changes_between_members_as_percent_of_their_mean_size": 14.8}}}, {"quantity": "the mean static electronic polarisability, in Å³", "methods_and_checks": ["ωB97M-V without its VV10 term, in PySCF, with all electrons in x2c-TZVPPall and diffuse functions. The polarisability is the electronic part alone, from the dipole in small static fields. The check that follows covers only the members that are marked as within it. On 16 measured polarisabilities (of hydrides, halides, three metallocenes and OsO4), ωB97M-V is off by a mean of 0.31 Å³ (3.6%), which passes the limit of 6% that was set beforehand, as do its trends."], "members": [{"member": "Zr(OMe)", "note": "In the reference determinant of B2GP-PLYP-D3(BJ), Zr(OMe) is a mixture of spins (⟨S²⟩ is 0.95, against 0.75 for a pure doublet), which makes B2GP-PLYP-D3(BJ) less sure.", "ωB97M-V": 20.1}, {"member": "Zr(MeCp)(OMe)", "ωB97M-V": 21.9}, {"member": "Zr(MeCp)2(OMe)", "ωB97M-V": 27.6}]}]}